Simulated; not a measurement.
{"formula": "Y2IrO6", "space_group": "P2_1/c", "property": "altermagnetism and spin splitting", "method": {"name": "r²SCAN", "program": "dft", "known_error": "Its classing of a given order agreed with a second analysis for all 137 antiferromagnets in our tests, and r²SCAN overstated the largest splitting by 40% in the one metal that we set against photoemission (Yang et al., arXiv:2405.12575)."}, "notes": ["A mean splitting is over a k-mesh with points where symmetry allows no splitting, which in our tests made it typically 5% too low, and can hide most of a small one.", "The search can miss an order that alternates from cell to cell, which would be no altermagnet. In our tests on 166 altermagnets that such a search had put below all other sorts of order, a missed one cut that lead by over 25% in a quarter of them, and lay below the altermagnet in two.", "The remaining notes are on the crystal's structure and ground state.", "The magnetic orders were compared without spin–orbit coupling, which is strong on Ir, and can change which is lowest.", "r²SCAN can choose the wrong magnetic order, or give one to a crystal that really has none."], "caution": "The crystal's structure or ground state is in some doubt; see the notes after the results.", "values": {"is_altermagnet": true, "largest_spin_moment_within_a_sphere_μB": 1.13, "wave_type": "d", "mean_splitting_in_the_top_1_eV_of_filled_states_eV": 0.02, "mean_splitting_in_the_bottom_1_eV_of_empty_states_eV": 0.011, "largest_splitting_in_those_filled_states_eV": 0.094, "is_clearly_below_other_sorts_of_order": true, "best_other_order_less_best_altermagnet_meV_per_magnetic_atom": 3.5}, "structure": {"cell": {"a": 5.304, "b": 5.824, "c": 8.869, "beta": 121.13}, "sites": [["Y", "4e", 0.2963, 0.0884, 0.7573], ["Ir", "2a", 0, 0, 0], ["O", "4e", 0.0809, 0.0678, 0.2321], ["O", "4e", 0.2326, 0.7229, 0.0841], ["O", "4e", 0.3506, 0.1664, 0.0524]], "relaxed_in": "r²SCAN", "starting_structure": "a calculated one from the Alexandria database"}, "ground_state": {"method": "r²SCAN", "program": "dft", "energy_above_hull_meV_per_atom": 38, "magnetic_order": "antiferromagnetic"}, "notes_on_the_results": {"notes": ["In the calculated order, spins are opposed in 2/3 of the Ir–Ir pairs at 5.30 Å and in all at 5.65 Å. The real crystal's pattern can be another.", "It is an altermagnet, of d-wave type. No translation or inversion takes one spin's atoms to the other's, but a twofold screw rotation does. So the two spins' bands are split, with a sign that changes across two surfaces through Γ. Of the orders that were searched, the best that isn't an altermagnet lies 3.5 meV per Ir higher. That compares the best order of each sort on the structure and k-points of the search's rougher runs, and so leaves out what each gains by relaxing. Some planes of its magnetic atoms lie 4.6 Å apart, and with the spins reversed in every other period across those it would be no altermagnet. With no atom moved, that order lies 12 meV per Ir higher. The energy that is given for the best other order counts that one too.", "The splittings leave out spin–orbit coupling, and are between each band and the same band of the other spin at its k-point. The largest splitting found in the top 1 eV of the filled states is 0.094 eV, between −0.53 and −0.44 eV from the valence top, at a point near k = (0.3, 0.38, −0.33). Bands are paired in order of energy, which understates a splitting where they cross. Here k is in the reciprocal axes of the conventional cell. Spin–orbit coupling can quench or turn the moments of Ir, so the real order is unsure.", "The remaining notes are on the crystal's structure and ground state.", "Without a U, the gap in r²SCAN of a compound with moments on an open d shell can be several times too narrow."]}, "run_times": {"this_property": ["r²SCAN single point, 2 runs (spin-polarised): 12 s (18 atoms, 90 k-points) and 17 s (36 atoms, 45 k-points) on 16 vCPUs (AMD EPYC)."]}}